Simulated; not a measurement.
{"material": "amorphous SiO₂/largely crystalline HfO₂ with an oxide layer of 75% Y and 25% La", "family": "dipole layers between amorphous silica and largely crystalline hafnia", "design": {"dopant": "Y", "codopant": "La", "share": 25}, "added_cations_1e14_per_cm2": {"La": 1.81, "Y": 5.44}, "method": "Learned potentials made this structure. NEP89 quenched the two films, and PET-MAD relaxed them, and then, with every mass set to 25 u, melted the middle of the stack at 5000 K, held it at 3200 K for 4.5 ps, cooled it to 1400 K in 9 ps and then to 100 K, and relaxed it. r²SCAN at 500 eV (PAW, Γ point, dipole correction) then relaxed it for up to 12 steps, towards 0.12 eV/Å. Atoms tagged 0 stayed where the potentials put them, and those tagged 2 moved as one body. The undoped stacks' and crystalline oxides' values were calculated beforehand in the DFT code, with the same PAW files. A threshold shift is the vacuum step of a blank, which is the same stack with a layer of HfO₂, less this stack's.", "check_against_measurements": "This method missed its check: for six elements, differences between mean shifts were 0.32 V off, where 0.25 was allowed and predicting no change gives 0.44. That supports a large change's direction, and not its size. The other quantities are unchecked. Measured with Y alone, in other stacks: −0.14 V for 0.1 nm of its oxide, and −0.22 V for 0.7 nm (Zheng et al., IEEE Transactions on Electron Devices, 2022).", "limits": "There is no silicon channel, gate metal or fixed charge, and the layer was put at the interface by hand. The potentials have no explicit long-range electrostatics. PET-MAD's energies favour large dipoles more than r²SCAN's do, so it probably exaggerates differences between layers. The slab's free faces can set its gap. The melt's height is fixed by an assumed volume for each oxide, which the added thickness mostly repeats.", "note": "This is one small glass. Its step scatters from glass to glass by 0.6 to 1.2 V, depending on the layer, so only the mean of many is a prediction. A state's shares are as the DFT code divides it among the atoms, and another division would give other shares.", "zero_of_the_shifts": "The blank only adds HfO₂ to HfO₂, which should shift nothing, yet its vacuum step lies 0.26 ± 0.05 V from that of the stack with no layer, for an unknown cause. So the zero of these shifts is unsure by about that much, and those from the blank were mostly more negative than the measured ones.", "threshold_shift_of_all_cells_V": {"mean": -0.357, "standard_error": 0.072, "cells": 128, "mean_from_the_stack_with_no_layer": -0.092}, "r2SCAN": {"vacuum_step_hafnia_less_silica_eV": -1.495, "slab_gap_eV": 3.941, "highest_filled_state_shares": {"Si": 0.03, "O": 0.96, "Hf": 0.0, "Y": 0.01, "La": 0.0}, "lowest_empty_state_shares": {"Si": 0.0, "O": 0.39, "Hf": 0.61, "Y": 0.0, "La": 0.0}, "threshold_shift_V": -0.346, "largest_force_left_eV_per_angstrom": 0.141, "dopants": {"La": {"effective_coordination_number": 5.48, "oxygen_bond_angstrom": 2.499, "share_of_its_oxygens_on_Si": 0.55, "share_of_its_oxygens_on_Hf": 0.45}, "Y": {"effective_coordination_number": 5.52, "oxygen_bond_angstrom": 2.279, "share_of_its_oxygens_on_Si": 0.57, "share_of_its_oxygens_on_Hf": 0.46}}, "Si_O_Si_bridges": 41, "oxygens_on_one_Si": 14, "O_O_bonds": 0}, "structure_from_the_learned_potentials": {"cell_angstrom": [10.5, 10.5, 29.0], "elements": "Si O O O O Si Si O O O Si O Si O O Si Si O Si Si O O O O O O O Si O O Si O O O O O O O Si O Si Si O O Si O Si O O O O Si O O O O Si O O O Si O O Si O O Si O O Si Si Si O O O O Hf O O Hf Hf O O O O O Hf O O O O O Hf O O O Hf O O O O O O Hf O O Hf Hf Hf O O O O O Hf O O Hf Hf Hf O O Hf O O Hf O O O O Hf Hf O O Hf O Hf O Hf Hf O Hf Hf O Y O O Y O O Y Y O O O O Y La O O O Y O La", "tags": "11111010010010001101010101001101001111001001101010010010000111100101101111211121121112111212112221221111212212122111111222222121212211222212222211111111111111111111", "positions_angstrom": [[6.168, 5.094, 12.118], [1.414, 7.041, 11.752], [1.828, 0.42, 18.112], [6.013, 7.916, 15.072], [5.449, 4.081, 11.03], [1.683, 9.349, 5.863], [9.091, 6.975, 9.535], [3.358, 4.165, 8.459], [4.925, 0.256, 5.621], [9.498, 6.304, 10.963], [9.61, 0.079, 6.048], [5.833, 0.377, 8.088], [1.676, 4.07, 11.299], [0.012, 7.313, 8.74], [5.95, 8.423, 5.292], [5.747, 9.278, 8.358], [8.041, 1.858, 9.994], [1.678, 2.48, 11.272], [7.364, 8.308, 6.136], [5.103, 2.496, 10.86], [2.105, 6.207, 7.707], [0.392, 4.572, 12.189], [8.967, 1.576, 5.87], [8.903, 2.948, 10.771], [4.511, 8.769, 7.412], [5.58, 8.815, 9.902], [7.072, 8.589, 7.719], [4.584, 9.181, 5.818], [8.453, 0.428, 10.826], [2.409, 10.49, 12.087], [1.116, 0.447, 8.168], [8.297, 1.336, 13.441], [8.209, 4.13, 6.56], [3.106, 8.949, 5.14], [7.598, 4.642, 12.688], [2.895, 4.906, 11.998], [6.434, 1.861, 10.206], [6.315, 6.533, 11.33], [8.014, 2.541, 6.792], [8.266, 6.064, 8.46], [0.088, 6.213, 12.113], [0.682, 6.831, 7.335], [0.907, 7.991, 6.257], [0.046, 0.846, 12.273], [6.69, 8.081, 10.966], [1.533, 2.036, 8.153], [8.966, 0.243, 12.396], [8.243, 2.182, 8.364], [1.44, 4.793, 9.871], [2.145, 10.183, 7.175], [6.48, 2.259, 6.384], [1.35, 0.862, 11.263], [10.131, 0.107, 7.605], [10.202, 5.732, 6.679], [8.09, 8.113, 10.111], [7.892, 6.78, 5.966], [8.597, 5.654, 6.91], [3.987, 2.076, 7.193], [8.492, 9.428, 5.728], [9.2, 9.372, 13.233], [1.33, 2.851, 15.505], [3.41, 6.527, 10.032], [4.834, 1.796, 12.313], [5.31, 1.259, 6.825], [0.48, 10.253, 5.169], [3.841, 2.119, 9.813], [3.064, 2.584, 8.392], [1.141, 0.19, 9.787], [5.227, 5.013, 13.461], [2.675, 5.5, 9.026], [2.985, 6.545, 11.63], [0.678, 5.954, 14.984], [0.041, 1.85, 15.289], [5.336, 10.44, 18.226], [1.826, 9.448, 22.046], [8.835, 2.971, 17.752], [3.593, 4.127, 17.74], [5.316, 5.326, 18.114], [8.824, 9.448, 22.044], [3.338, 9.49, 18.554], [1.996, 6.695, 19.711], [3.576, 9.122, 23.859], [3.574, 5.448, 20.273], [3.408, 2.779, 19.44], [0.046, 0.352, 20.13], [1.821, 1.475, 21.844], [6.988, 3.95, 17.758], [0.021, 5.921, 19.953], [10.427, 9.451, 16.127], [5.325, 4.196, 22.045], [5.958, 1.014, 15.242], [8.826, 4.2, 22.048], [5.298, 6.481, 19.754], [6.549, 9.032, 12.236], [3.574, 1.429, 23.799], [0.074, 6.681, 23.809], [3.576, 0.061, 22.328], [4.001, 4.483, 15.841], [7.075, 6.68, 23.804], [1.826, 4.2, 22.043], [6.726, 7.872, 19.303], [7.133, 0.328, 20.16], [9.116, 8.471, 18.777], [7.311, 9.623, 18.55], [0.078, 3.87, 23.858], [1.478, 8.421, 18.783], [5.325, 7.976, 23.435], [0.074, 0.063, 22.329], [5.329, 9.667, 15.792], [7.074, 3.87, 23.86], [0.175, 2.949, 19.636], [0.074, 9.124, 23.858], [8.823, 1.476, 21.848], [3.794, 8.82, 16.787], [5.251, 1.643, 19.522], [3.803, 7.89, 19.644], [3.56, 0.321, 20.185], [8.901, 1.867, 19.62], [8.582, 6.716, 19.664], [8.824, 7.976, 23.435], [8.826, 6.727, 21.85], [3.576, 6.68, 23.807], [5.324, 2.724, 23.434], [5.322, 1.475, 21.848], [0.074, 1.43, 23.801], [1.742, 1.685, 19.746], [7.073, 9.121, 23.859], [2.063, 6.704, 14.812], [5.323, 6.723, 21.851], [10.15, 6.455, 13.673], [8.825, 2.725, 23.434], [1.824, 7.977, 23.438], [0.783, 4.296, 14.878], [8.872, 0.505, 18.1], [0.075, 5.315, 22.335], [5.326, 9.446, 22.042], [3.576, 5.314, 22.333], [7.076, 1.429, 23.805], [0.078, 9.737, 18.076], [7.076, 5.312, 22.333], [1.824, 6.727, 21.854], [1.825, 2.725, 23.43], [7.076, 0.063, 22.331], [3.575, 3.871, 23.858], [4.978, 2.902, 14.586], [2.09, 5.512, 18.139], [10.212, 6.27, 16.226], [9.128, 3.29, 12.804], [7.021, 2.787, 19.558], [7.04, 5.52, 20.308], [10.462, 4.597, 17.897], [4.248, 6.543, 14.68], [5.223, 2.724, 17.769], [8.368, 5.542, 18.097], [3.896, 9.874, 14.342], [7.393, 9.654, 16.501], [4.569, 9.975, 12.34], [8.552, 8.078, 15.038], [1.688, 3.187, 17.073], [3.883, 7.467, 12.553], [7.05, 3.398, 15.835], [8.152, 1.445, 15.836], [2.587, 2.111, 14.779], [1.556, 10.377, 14.459]]}, "structure_after_r2SCAN": {"cell_angstrom": [10.5, 10.5, 29.0], "elements": "Si O O O O Si Si O O O Si O Si O O Si Si O Si Si O O O O O O O Si O O Si O O O O O O O Si O Si Si O O Si O Si O O O O Si O O O O Si O O O Si O O Si O O Si O O Si Si Si O O O O Hf O O Hf Hf O O O O O Hf O O O O O Hf O O O Hf O O O O O O Hf O O Hf Hf Hf O O O O O Hf O O Hf Hf Hf O O Hf O O Hf O O O O Hf Hf O O Hf O Hf O Hf Hf O Hf Hf O Y O O Y O O Y Y O O O O Y La O O O Y O La", "tags": "11111010010010001101010101001101001111001001101010010010000111100101101111211121121112111212112221221111212212122111111222222121212211222212222211111111111111111111", "positions_angstrom": [[6.191, 5.14, 12.041], [1.376, 7.028, 11.624], [1.412, 0.718, 17.664], [5.69, 7.996, 15.144], [5.469, 4.191, 10.888], [1.683, 9.349, 5.863], [9.084, 6.991, 9.507], [3.358, 4.165, 8.459], [4.925, 0.256, 5.621], [9.448, 6.235, 10.885], [9.61, 0.079, 6.048], [5.833, 0.377, 8.088], [1.633, 4.088, 11.28], [0.012, 7.313, 8.74], [5.95, 8.423, 5.292], [5.747, 9.278, 8.358], [8.05, 1.855, 9.964], [1.657, 2.504, 11.197], [7.364, 8.308, 6.136], [5.115, 2.615, 10.79], [2.105, 6.207, 7.707], [0.371, 4.589, 12.198], [8.967, 1.576, 5.87], [8.934, 2.907, 10.752], [4.511, 8.769, 7.412], [5.6, 8.878, 9.924], [7.072, 8.589, 7.719], [4.584, 9.181, 5.818], [8.456, 0.385, 10.656], [2.425, 10.535, 11.961], [1.116, 0.447, 8.168], [8.198, 1.23, 13.251], [8.209, 4.13, 6.56], [3.106, 8.949, 5.14], [7.594, 4.63, 12.609], [2.866, 4.919, 11.966], [6.437, 1.867, 10.24], [6.371, 6.581, 11.282], [8.014, 2.541, 6.792], [8.266, 6.064, 8.46], [0.043, 6.223, 12.021], [0.682, 6.831, 7.335], [0.907, 7.991, 6.257], [0.012, 0.877, 12.194], [6.735, 8.123, 10.964], [1.533, 2.036, 8.153], [8.963, 0.202, 12.219], [8.243, 2.182, 8.364], [1.417, 4.816, 9.852], [2.145, 10.183, 7.175], [6.48, 2.259, 6.384], [1.318, 0.895, 11.212], [10.131, 0.107, 7.605], [10.202, 5.732, 6.679], [8.119, 8.158, 10.092], [7.892, 6.78, 5.966], [8.597, 5.654, 6.91], [3.987, 2.076, 7.193], [8.492, 9.428, 5.728], [9.213, 9.267, 12.889], [1.028, 3.078, 15.335], [3.444, 6.526, 9.985], [4.768, 1.985, 12.246], [5.31, 1.259, 6.825], [0.48, 10.253, 5.169], [3.869, 2.12, 9.785], [3.064, 2.584, 8.392], [1.115, 0.172, 9.763], [5.203, 5.12, 13.335], [2.675, 5.5, 9.026], [2.951, 6.556, 11.55], [0.548, 6.344, 14.876], [-0.464, 2.508, 14.977], [4.99, 10.603, 17.746], [1.429, 9.778, 21.526], [8.472, 3.278, 17.382], [3.239, 4.41, 17.438], [4.962, 5.617, 17.614], [8.427, 9.778, 21.524], [2.912, 9.83, 18.101], [1.605, 6.98, 19.18], [3.179, 9.452, 23.338], [3.199, 5.732, 19.731], [3.1, 3.079, 19.113], [-0.328, 0.709, 19.647], [1.424, 1.805, 21.324], [6.628, 4.234, 17.345], [-0.359, 6.21, 19.448], [10.113, 9.796, 15.733], [4.928, 4.526, 21.524], [5.716, 1.207, 14.98], [8.429, 4.53, 21.528], [4.938, 6.777, 19.241], [6.559, 9.049, 12.255], [3.177, 1.759, 23.278], [-0.323, 7.011, 23.289], [3.179, 0.391, 21.808], [3.576, 4.65, 15.514], [6.678, 7.01, 23.284], [1.429, 4.53, 21.523], [6.379, 8.14, 18.844], [6.718, 0.627, 19.685], [8.763, 8.768, 18.379], [6.986, 9.883, 18.127], [-0.32, 4.2, 23.337], [1.101, 8.734, 18.356], [4.928, 8.306, 22.914], [-0.323, 0.393, 21.809], [5.073, 9.9, 15.532], [6.676, 4.2, 23.339], [-0.237, 3.314, 19.254], [-0.323, 9.454, 23.337], [8.426, 1.806, 21.327], [3.136, 9.53, 16.186], [4.895, 1.896, 19.06], [3.448, 8.126, 18.968], [3.188, 0.615, 19.678], [8.532, 2.2, 19.184], [8.209, 6.986, 19.151], [8.427, 8.306, 22.915], [8.429, 7.057, 21.33], [3.179, 7.01, 23.286], [4.927, 3.054, 22.914], [4.925, 1.805, 21.328], [-0.323, 1.76, 23.28], [1.344, 2.089, 19.182], [6.676, 9.451, 23.338], [1.888, 7.177, 14.673], [4.926, 7.053, 21.33], [10.057, 6.595, 13.516], [8.428, 3.055, 22.913], [1.427, 8.307, 22.918], [0.732, 4.708, 15.01], [8.502, 0.814, 17.68], [-0.322, 5.645, 21.815], [4.929, 9.776, 21.522], [3.179, 5.644, 21.813], [6.678, 1.759, 23.285], [-0.299, 10.046, 17.667], [6.678, 5.642, 21.812], [1.426, 7.057, 21.333], [1.428, 3.055, 22.91], [6.679, 0.393, 21.811], [3.178, 4.201, 23.338], [4.706, 3.072, 14.393], [1.7, 5.792, 17.63], [9.972, 6.745, 16.004], [9.12, 3.244, 12.805], [6.622, 3.075, 19.125], [6.663, 5.782, 19.786], [10.084, 4.875, 17.405], [4.098, 6.654, 14.486], [4.833, 2.963, 17.328], [7.991, 5.843, 17.566], [3.978, 9.917, 13.886], [7.164, 9.889, 16.109], [4.641, 10.198, 11.963], [8.288, 8.252, 14.716], [1.353, 3.255, 16.97], [3.843, 7.496, 12.437], [6.706, 3.612, 15.483], [7.879, 1.636, 15.529], [2.184, 2.207, 14.614], [1.681, 10.177, 14.311]]}, "run_times": ["melt and quench of 2 cells with the learned potential PET-MAD, 64 runs (164 atoms): 2,254 to 5,238 s each on 4 vCPUs (AMD EPYC, Intel Xeon).", "r²SCAN relaxation, 128 runs (164 atoms): 128 to 759 s each on 16 vCPUs (AMD EPYC, Intel Xeon).", "HSE06 single point, 4 runs (164 atoms): 476 to 512 s each on 16 vCPUs (AMD EPYC)."]}